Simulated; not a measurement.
{"series": "Responses to fields and strains: AlN with 4 X on cation sites and 4 Zr on cation sites, in a cell of 48 formula units, as a film at -2% strain", "what_changes": "the element X", "about": "These values are gathered from the members' own records, and the series may have further members that aren't given here. A pair of members is compared in the methods that have both. The methods disagree on it if two put it in opposite orders, each by more than any stated margin, and it's otherwise too close to tell if one is within that margin. Signs are counted likewise. A percentage is null where the mean size is within the margin. Agreement between methods doesn't show that they're right.", "quantities": [{"quantity": "the wurtzite phase's static permittivity along c", "methods_and_checks": ["DFT, for one domain at 0 K, from structures that the learned potential PET-MAD proposed. Each functional has its own relaxations. Against measurements, the static permittivity of stress-free cells in r²SCAN+rVV10 had errors of −35 to +15% (9 values) in AlN and its alloys."], "members": [{"member": "Mg", "r²SCAN+rVV10": 10.54, "r²SCAN": 10.58, "PBEsol": 11.29, "LDA": 11.02}, {"member": "Ca", "r²SCAN+rVV10": 10.77, "r²SCAN": 10.82, "PBEsol": 11.51, "LDA": 11.25}, {"member": "Zn", "r²SCAN+rVV10": 11.12, "r²SCAN": 11.2, "PBEsol": 11.93, "LDA": 11.61}], "agreement": {"margin": 0.05, "all methods": {"on_each_member's_sign": {"agree": 3, "disagree": 0}, "on_each_pair's_order": {"agree": 3, "disagree": 0}}, "r²SCAN against r²SCAN+rVV10": {"on_each_member's_sign": {"agree": 3, "disagree": 0}, "on_each_pair's_order": {"agree": 3, "disagree": 0}, "mean_difference": 0.0567, "mean_absolute_difference_as_percent_of_the_mean_size": 0.5, "mean_absolute_difference_in_changes_between_members_as_percent_of_their_mean_size": 6.9}, "PBEsol against r²SCAN+rVV10": {"on_each_member's_sign": {"agree": 3, "disagree": 0}, "on_each_pair's_order": {"agree": 3, "disagree": 0}, "mean_difference": 0.767, "mean_absolute_difference_as_percent_of_the_mean_size": 7.1, "mean_absolute_difference_in_changes_between_members_as_percent_of_their_mean_size": 12.1}, "LDA against r²SCAN+rVV10": {"on_each_member's_sign": {"agree": 3, "disagree": 0}, "on_each_pair's_order": {"agree": 3, "disagree": 0}, "mean_difference": 0.483, "mean_absolute_difference_as_percent_of_the_mean_size": 4.5, "mean_absolute_difference_in_changes_between_members_as_percent_of_their_mean_size": 1.7}}}, {"quantity": "the wurtzite phase's e33, in C/m²", "methods_and_checks": ["DFT, for one domain at 0 K, from structures that the learned potential PET-MAD proposed. Each functional has its own relaxations. Against measurements, the constants e of stress-free cells in r²SCAN+rVV10 had errors of −13 to +24% (14 values) in AlN and its alloys."], "members": [{"member": "Mg", "r²SCAN+rVV10": 1.48, "r²SCAN": 1.43, "PBEsol": 1.56, "LDA": 1.63}, {"member": "Ca", "r²SCAN+rVV10": 1.27, "r²SCAN": 1.23, "PBEsol": 1.35, "LDA": 1.42}, {"member": "Zn", "r²SCAN+rVV10": 1.39, "r²SCAN": 1.34, "PBEsol": 1.48, "LDA": 1.55}], "agreement": {"margin": 0.015, "all methods": {"on_each_member's_sign": {"agree": 3, "disagree": 0}, "on_each_pair's_order": {"agree": 3, "disagree": 0}}, "r²SCAN against r²SCAN+rVV10": {"on_each_member's_sign": {"agree": 3, "disagree": 0}, "on_each_pair's_order": {"agree": 3, "disagree": 0}, "mean_difference": -0.0467, "mean_absolute_difference_as_percent_of_the_mean_size": 3.4, "mean_absolute_difference_in_changes_between_members_as_percent_of_their_mean_size": 4.8}, "PBEsol against r²SCAN+rVV10": {"on_each_member's_sign": {"agree": 3, "disagree": 0}, "on_each_pair's_order": {"agree": 3, "disagree": 0}, "mean_difference": 0.0833, "mean_absolute_difference_as_percent_of_the_mean_size": 6.0, "mean_absolute_difference_in_changes_between_members_as_percent_of_their_mean_size": 4.8}, "LDA against r²SCAN+rVV10": {"on_each_member's_sign": {"agree": 3, "disagree": 0}, "on_each_pair's_order": {"agree": 3, "disagree": 0}, "mean_difference": 0.153, "mean_absolute_difference_as_percent_of_the_mean_size": 11.1, "mean_absolute_difference_in_changes_between_members_as_percent_of_their_mean_size": 4.8}}}, {"quantity": "the wurtzite phase's d33 with its plane clamped, in pm/V", "methods_and_checks": ["DFT, for one domain at 0 K, from structures that the learned potential PET-MAD proposed. Each functional has its own relaxations. Against measurements, the constants d of stress-free cells in r²SCAN+rVV10 had errors of −22 to +28% (9 values) in AlN and its alloys."], "members": [{"member": "Mg", "r²SCAN+rVV10": 4.14, "r²SCAN": 4.02, "PBEsol": 4.71, "LDA": 4.73}, {"member": "Ca", "r²SCAN+rVV10": 3.79, "r²SCAN": 3.66, "PBEsol": 4.34, "LDA": 4.38}, {"member": "Zn", "r²SCAN+rVV10": 3.71, "r²SCAN": 3.58, "PBEsol": 4.25, "LDA": 4.26}], "agreement": {"margin": 0.05, "all methods": {"on_each_member's_sign": {"agree": 3, "disagree": 0}, "on_each_pair's_order": {"agree": 3, "disagree": 0}}, "r²SCAN against r²SCAN+rVV10": {"on_each_member's_sign": {"agree": 3, "disagree": 0}, "on_each_pair's_order": {"agree": 3, "disagree": 0}, "mean_difference": -0.127, "mean_absolute_difference_as_percent_of_the_mean_size": 3.3, "mean_absolute_difference_in_changes_between_members_as_percent_of_their_mean_size": 2.3}, "PBEsol against r²SCAN+rVV10": {"on_each_member's_sign": {"agree": 3, "disagree": 0}, "on_each_pair's_order": {"agree": 3, "disagree": 0}, "mean_difference": 0.553, "mean_absolute_difference_as_percent_of_the_mean_size": 14.3, "mean_absolute_difference_in_changes_between_members_as_percent_of_their_mean_size": 7.0}, "LDA against r²SCAN+rVV10": {"on_each_member's_sign": {"agree": 3, "disagree": 0}, "on_each_pair's_order": {"agree": 3, "disagree": 0}, "mean_difference": 0.577, "mean_absolute_difference_as_percent_of_the_mean_size": 14.9, "mean_absolute_difference_in_changes_between_members_as_percent_of_their_mean_size": 9.3}}}, {"quantity": "the wurtzite phase's thickness coupling kt², in %", "methods_and_checks": ["DFT, for one domain at 0 K, from structures that the learned potential PET-MAD proposed. Each functional has its own relaxations. Against measurements, the coupling of stress-free cells in r²SCAN+rVV10 had errors of −4 to +94% (7 values) in AlN and its alloys."], "members": [{"member": "Mg", "r²SCAN+rVV10": 6.2, "r²SCAN": 5.8, "PBEsol": 6.8, "LDA": 7.3}, {"member": "Ca", "r²SCAN+rVV10": 4.8, "r²SCAN": 4.5, "PBEsol": 5.4, "LDA": 5.9}, {"member": "Zn", "r²SCAN+rVV10": 5.0, "r²SCAN": 4.6, "PBEsol": 5.6, "LDA": 6.0}], "agreement": {"margin": 0.15, "all methods": {"on_each_member's_sign": {"agree": 3, "disagree": 0}, "on_each_pair's_order": {"agree": 2, "disagree": 0, "too_close_to_tell": 1}}, "r²SCAN against r²SCAN+rVV10": {"on_each_member's_sign": {"agree": 3, "disagree": 0}, "on_each_pair's_order": {"agree": 2, "disagree": 0, "too_close_to_tell": 1}, "mean_difference": -0.367, "mean_absolute_difference_as_percent_of_the_mean_size": 6.9, "mean_absolute_difference_in_changes_between_members_as_percent_of_their_mean_size": 7.1}, "PBEsol against r²SCAN+rVV10": {"on_each_member's_sign": {"agree": 3, "disagree": 0}, "on_each_pair's_order": {"agree": 3, "disagree": 0}, "mean_difference": 0.6, "mean_absolute_difference_as_percent_of_the_mean_size": 11.2, "mean_absolute_difference_in_changes_between_members_as_percent_of_their_mean_size": 0.0}, "LDA against r²SCAN+rVV10": {"on_each_member's_sign": {"agree": 3, "disagree": 0}, "on_each_pair's_order": {"agree": 2, "disagree": 0, "too_close_to_tell": 1}, "mean_difference": 1.07, "mean_absolute_difference_as_percent_of_the_mean_size": 20.0, "mean_absolute_difference_in_changes_between_members_as_percent_of_their_mean_size": 7.1}}}, {"quantity": "the wurtzite phase's C33, in GPa", "methods_and_checks": ["DFT, for one domain at 0 K, from structures that the learned potential PET-MAD proposed. Each functional has its own relaxations. Against measurements, the stiffness of stress-free cells in r²SCAN+rVV10 had errors of −16 to +14% (19 values) in AlN and its alloys."], "members": [{"member": "Mg", "r²SCAN+rVV10": 358.0, "r²SCAN": 357.0, "PBEsol": 330.0, "LDA": 345.0}, {"member": "Ca", "r²SCAN+rVV10": 336.0, "r²SCAN": 335.0, "PBEsol": 311.0, "LDA": 324.0}, {"member": "Zn", "r²SCAN+rVV10": 375.0, "r²SCAN": 373.0, "PBEsol": 347.0, "LDA": 364.0}], "agreement": {"margin": 1.5, "all methods": {"on_each_member's_sign": {"agree": 3, "disagree": 0}, "on_each_pair's_order": {"agree": 3, "disagree": 0}}, "r²SCAN against r²SCAN+rVV10": {"on_each_member's_sign": {"agree": 3, "disagree": 0}, "on_each_pair's_order": {"agree": 3, "disagree": 0}, "mean_difference": -1.33, "mean_absolute_difference_as_percent_of_the_mean_size": 0.4, "mean_absolute_difference_in_changes_between_members_as_percent_of_their_mean_size": 2.6}, "PBEsol against r²SCAN+rVV10": {"on_each_member's_sign": {"agree": 3, "disagree": 0}, "on_each_pair's_order": {"agree": 3, "disagree": 0}, "mean_difference": -27.0, "mean_absolute_difference_as_percent_of_the_mean_size": 7.6, "mean_absolute_difference_in_changes_between_members_as_percent_of_their_mean_size": 7.7}, "LDA against r²SCAN+rVV10": {"on_each_member's_sign": {"agree": 3, "disagree": 0}, "on_each_pair's_order": {"agree": 3, "disagree": 0}, "mean_difference": -12.0, "mean_absolute_difference_as_percent_of_the_mean_size": 3.4, "mean_absolute_difference_in_changes_between_members_as_percent_of_their_mean_size": 5.1}}}]}